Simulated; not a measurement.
{"defect": "a dangling bond on O, backed by two Hf", "passivant": "F in place of the O", "place": "1.0 Å into the amorphous HfO₂ from interface 2, monolayer WSe₂ over amorphous HfO₂", "stack": "amorphous HfO₂ on monolayer WSe₂", "series": ["one dangling bond's passivants (at H208, a dangling bond on O, backed by two Hf) in a stack of amorphous HfO₂ on monolayer WSe₂, by the passivant", "F in place of the O on the dangling bonds in a stack of amorphous HfO₂ on monolayer WSe₂"], "model": "The clean cell has 210 atoms and is 13.2 × 11.4 Å in the plane. It repeats 6 Å of monolayer WSe₂ and 14 Å of amorphous HfO₂, with no vacuum. The periodic stack alternates unstrained monolayer WSe₂ with amorphous HfO₂, whose outermost O atoms are 12 Å apart, across van der Waals gaps. Two Se atoms have weak bonds, of 3.2 and 3.3 Å, to exposed Hf. The oxide's faces have 2.7 hydroxyl groups per nm². The oxide was melted and quenched alone, between flat walls, on the learned potential NEP89, and then annealed on the learned potential PET-MAD, while a restraint kept the film from polarising along the normal. This one was chosen from 8 that r²SCAN+rVV10 relaxed, by their energies, gaps, built-in fields and odd coordinations. r²SCAN+rVV10 aged it by keeping whichever of 126 local disturbances lowered it, and relaxed its atoms and its period. It is one model of many possible local structures.", "method": "Plane-wave PAW DFT in our DFT code, with waves that fade out about a cutoff of 510 eV and end at 561, the one k-point (¼, ¼, ¼) and 0.01 eV of Gaussian smearing. The meta-GGA r²SCAN and the screened hybrid HSE06 each relaxed all the atoms, at a fixed lattice. In this stack r²SCAN has rVV10 and HSE06 has D3(BJ), and the others have no dispersion. In the model that corrects for periodic images, the sheet has its bulk crystal's permittivities over one layer's spacing, and a further 0.6 Å of vacuum, with smoothed edges, parts it from the insulator on each side. That width was fitted to the far atoms' potentials in 58 charged states of such stacks with glasses, and in five with h-BN. The learned potential PET-MAD, which knows no charge, relaxed 10 starts of the bare defect and 12 with the passivant, and proposed their forms. Rough neutral single points, and then the relaxed states' orbitals, suggested which charges could be stable with the Fermi level between about -1.6 and 3.3 eV on HSE06's scale below. No charge past ±4 was tried, nor past ±2 in a cell that differs from the clean one only by an O atom or an added H. r²SCAN relaxed the likeliest forms, and any that were built by rule, with the charge 0 or −1 when bare and 0 with the passivant. For the bare neutral, HSE06 also had three starts with the O pushed 0.45 Å aside. HSE06 relaxed the lowest of them, and further starts. Each charge's lowest state was then solved again with a free spin and a search for lower electronic states. A charge counts only if it stays at the defect, and its periodic images are removed by this study's own solution of Komsa and Pasquarello's model for layered dielectrics. The single points are only of the charges that HSE06 holds. So small a cell can't show a shallow level. A layer's band edges are calculated apart, in the same functional on a k-mesh, and lined up by the potential at its inner atoms. They are the bulk material's, and lack a thin layer's confinement, though a monolayer's are those of the lone sheet. A crystal's have r²SCAN's shift from spin–orbit coupling, which nothing else has, and a glass's lie in the tails of its bands. No energy has vibrations or temperature.", "known_errors": "Against 10 measured activation energies of H₂'s reaction with dangling bonds and of the H's loss, with zero-point terms, HSE06 was 0.35 eV off on average (16% of their size). That missed our marks, but beat predicting no change between like cases. The others' mean misses were: HISS 0.36 eV (17%), r²SCAN 0.39 eV (18%). At the Si and Ge of a channel, its barriers counted from H₂ in the gas were on average 0.33 eV too low (21%), and its energies to free an H atom 0.48 eV too high (18%). Some of the measured barriers count from H₂ dissolved in the oxide, which could move that first error by 0.1 eV (6%) either way. Those are all in Si, SiGe, SiC or SiO₂, and no other material's, passivant's or step's energy was checked. r²SCAN's anharmonic X–H stretches were on average 2.6% from 12 measured ones, some of them on free surfaces. That failed our check, as it did no better between like cases than predicting no change. Against 10 measured levels of dangling bonds at Si and SiC under SiO₂, HSE06 was 0.58 eV off on average (28% of the gap). That failed our check, as it did no better between like cases than predicting no change. On Si its +1/0 levels were on average 0.31 eV too low (28%), and its 0/−1 levels 0.13 eV too high (12%). On SiC those of a C adatom over a second-layer C, which may not be the measured centre, were 2.01 eV too high (62%). Against 46 measured levels of main-group defects in bulk crystals, placed in the middle of such stacks' channels, HSE06 gave a value for 43, and was 0.13 eV off on average (7% of the gap). That missed our marks, but beat predicting no change between like cases. Against 24 measured levels of transition metals placed likewise, HSE06 was 0.18 eV off on average (13% of the gap). That passed our check. Against 9 measured levels in insulators, which are less surely assigned, HSE06 gave a value for 7, and was 0.54 eV off on average (8% of the insulator's calculated gap), mostly too low. That missed our marks, but beat predicting no change between like cases. Against 36 measured valence offsets at insulators, HSE06 was 0.73 eV off on average (36% of their size), mostly too low. That missed our marks, but beat predicting no change between like cases. HSE06's isotropic hyperfine couplings were a median of 22% from 9 measured ones. That missed our marks, but beat predicting no change between like cases. A 4×4 k-mesh moved r²SCAN's formation energies of seven defects by up to 0.03 eV (about 1%) in a stack on Si that is 12 Å wide, and a Si vacancy's by 0.18 eV (about 5%) in one of 11 Å. The search for forms had one round unless the method says two, and it can miss a lower one, above all in a glass. After one round, a harder search put some charge over 0.1 eV lower in r²SCAN in 18 of 70 random defects, by 0.55 eV on average (19% of those formation energies) and up to 1.3. After two, a third round did so in 8 of 50 others, by 0.47 eV on average (23% of those formation energies) and up to 1.0. A state with fewer than two unpaired electrons had our DFT code's light search for lower electronic states, and its standard one lowered none of 180 such states. In 139 defects, VASP's r²SCAN levels on the same structures differed by 0.02 eV on average (0.8% of the first layer's HSE06 gap). In 73 cases drawn at random, a wider search from another seed found a passivated form over 0.1 eV lower in r²SCAN for 21, by up to 3.44 eV (74% of its binding energy). In 69 cases, VASP's r²SCAN binding energy on the same structures differed by 0.03 eV on average (0.5%).", "notes": ["Bare: None of the other charges that were tried gave HSE06 a deep level in that range. This cell can't show a shallow level.", "Bare: The defect may have further levels in its own layer's wider gap, since a charge whose orbital lies in the bands of monolayer WSe₂ can't be kept on it here.", "With the passivant: No other charge was run, as no form had an orbital at the defect that could take one in that range. This cell can't show a shallow level.", "With the passivant: The defect may have further levels in its own layer's wider gap, since a charge whose orbital lies in the bands of monolayer WSe₂ can't be kept on it here."], "conventions": "Edges, levels and orbitals count from each functional's own valence edge of monolayer WSe₂, where that layer comes nearest to the bare defect. A built-in field makes that edge vary with depth, which moves any energy that changes the charge. A binding energy is what it takes to remove the passivant, and a reaction energy is negative where passivation gives energy off. An energy at an edge or at mid-gap has the Fermi level there in monolayer WSe₂, and each defect in its lowest held charge. Atoms keep their numbers in the clean stack, added ones follow those, and z runs across the layers. Each near atom is at its periodic image nearest the defect, so a bond may cross the cell's edge. An IAO charge is an atom's charge in our DFT code's intrinsic atomic orbitals.", "band_edges_eV": {"HSE06": {"monolayer WSe₂": {"valence": 0.0, "conduction": 1.75}, "amorphous HfO₂": {"valence": -2.29, "conduction": 3.27}}, "HISS": {"monolayer WSe₂": {"valence": 0.0, "conduction": 1.82}, "amorphous HfO₂": {"valence": -2.81, "conduction": 3.55}}, "TASK": {"monolayer WSe₂": {"valence": 0.0, "conduction": 1.49}, "amorphous HfO₂": {"valence": -1.83, "conduction": 3.48}}, "r²SCAN": {"monolayer WSe₂": {"valence": 0.0, "conduction": 1.41}, "amorphous HfO₂": {"valence": -1.78, "conduction": 2.64}}}, "reaction_energy_at_mid-gap_eV": {"exchanging atoms with F₂ molecules and O₂ molecules": {"HSE06": -1.45, "HISS": -1.62, "r²SCAN": -1.37}}, "effect on the gap of monolayer WSe₂": {"bare, it has the charge −1 across the gap, as a fixed charge or an ionised acceptor; with the passivant, it is neutral across the gap": ["HSE06", "HISS", "r²SCAN"]}, "lowest_held_charges_as_the_Fermi_level_rises_through_that_gap": {"bare": {"HSE06": ["−1"], "HISS": ["−1"], "TASK": ["−1"], "r²SCAN": ["−1"]}, "passivated": {"HSE06": ["0"], "HISS": ["0"], "r²SCAN": ["0"]}}, "charge_transition_levels_eV": {"bare": "No deep level was found.", "passivated": "No deep level was found."}, "agreement_of_the_functionals": {"all_give_the_reaction_with_the_elements_one_sign": true, "all_give_one_effect_on_the_gap": true}, "bare_at_mid-gap_in_HSE06": [{"charge": "−1", "net_spin_moment_mu_B": 0, "atoms": [{"atom": "O146", "bonds_angstrom": {"Hf56": 1.929, "Hf85": 1.98}, "bond_angles_degrees": [125.5], "iao_charge": -0.75, "iao_charge_in_the_clean_stack": -0.77}], "largest_move_of_a_host_atom_angstrom": {"within 5 Å": 0.34, "beyond": 0.11}, "included_correction_for_periodic_images_eV": 0.06}], "passivated_in_HSE06": [{"charge": "0", "net_spin_moment_mu_B": 0, "atoms": [{"atom": "F211", "bonds_angstrom": {"Hf56": 2.038, "Hf85": 2.162}, "bond_angles_degrees": [124.6], "iao_charge": -0.48}], "new_bonds_angstrom": {"Hf56–F211": 2.04, "Hf85–F211": 2.16}, "largest_move_of_a_host_atom_angstrom": {"within 5 Å": 0.08, "beyond": 0.05}, "included_correction_for_periodic_images_eV": 0.0, "near_atoms_angstrom": {"F211": [0.0, 0.0, 0.0], "Hf56": [0.88, 1.61, -0.88], "Hf85": [-0.67, -1.77, -1.05], "O160": [1.37, -2.32, -0.48], "O196": [-0.9, 1.69, -1.99], "O100": [-2.43, -1.07, -0.78], "O147": [0.36, -0.91, -2.59], "O124": [2.62, 0.27, -1.12], "Se11": [-0.24, -1.37, 2.59], "O149": [-0.25, 3.21, -0.17], "Se25": [1.4, 1.52, 2.55], "Hf50": [2.33, -1.48, -2.05], "Se14": [-1.86, 1.52, 2.58], "O119": [-3.14, 1.79, -0.23], "O154": [2.6, 2.61, -0.22], "O129": [1.33, 2.23, -2.69], "O184": [-0.76, -3.74, -0.35]}}], "run_times": ["r²SCAN relaxation in our DFT code, 5 runs (209 to 210 atoms): 117 to 1,234 s each on 16 vCPUs (AMD EPYC, AMD EPYC 9755, Intel Xeon).", "search of the defect's forms with the learned potential PET-MAD, 2 runs (209 atoms): 141 to 167 s each on 16 vCPUs (AMD EPYC, Intel Xeon).", "r²SCAN single point with a search for lower states in our DFT code, 2 runs (209 to 210 atoms): 329 to 820 s each on 32 vCPUs (AMD EPYC, AMD EPYC 9755).", "r²SCAN rough single points on the proposed forms in our DFT code, 2 runs (209 atoms): 202 to 339 s each on 16 vCPUs (Intel Xeon, Intel Xeon 6975P-C).", "HSE06 relaxation in our DFT code (210 atoms): 37 s on one H200.", "HSE06 single point with a search for lower states in our DFT code (210 atoms): 66 s on one H200.", "HSE06 relaxation in our DFT code, 3 runs (209 atoms): 502 to 2,644 s each on 32 vCPUs (Intel Xeon).", "HSE06 single point with a search for lower states in our DFT code, 2 runs (209 atoms): 66 to 67 s each on one H100.", "HSE06 relaxation in our DFT code, 4 runs (209 atoms): 24 to 173 s each on one H100.", "HISS single point with a search for lower states in our DFT code, 2 runs (209 atoms): 90 to 108 s each on one H100.", "HISS single point with a search for lower states in our DFT code (210 atoms): 122 s on one H200.", "TASK single point with a search for lower states in our DFT code (209 atoms): 31 s on one H100.", "TASK single point with a search for lower states in our DFT code (210 atoms): 364 s on 32 vCPUs (AMD EPYC).", "r²SCAN relaxation in our DFT code, 2 runs (209 atoms): 15 to 16 s each on one H100.", "r²SCAN single point with a search for lower states in our DFT code (209 atoms): 29 s on one H100."]}